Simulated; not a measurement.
{"material": "Pt₃Si on diamond(001)", "family": "contacts to diamond", "design": {"semiconductor": "diamond", "face": "(001)", "contact": "Pt3Si", "termination": null}, "name": "Pt₃Si on diamond(001)", "semiconductor": "diamond", "semiconductor_face": "(001)", "contact": "Pt3Si", "contact_structure": "cementite type", "contact_space_group": "Pnma", "spin": "none, so any magnetic order is left out", "terminating_element": null, "segregated_element": null, "method": "Periodic cells of alternating semiconductor and contact, each with two interfaces and its own orientation of the contact, which takes the strain. The learned potential PET-MAD chose each cell's endings and arrangement. Our DFT code then relaxed all but the semiconductor's middle in r²SCAN (PAW, 480 eV). A barrier joins r²SCAN's Fermi level to the bulk's HSE06 band edges through the electrostatic potential in that middle, with spin–orbit coupling in the valence edge. It and the interface energy are means of the cell's two interfaces. The interface energy is against the bulk semiconductor and the strained contact, whose strain energy is the learned potential's, at the chemical potentials given, which are in the middle of any range that is left free, and against the pure element for any added atoms. That with no reservoir has each cell at the potentials that favour it least, of those that the two crystals allow. A relaxation has settled once its forces are under 0.12 eV/Å and the next step promises under 0.03 eV, or once they are under 0.35 eV/Å and two steps have gained under 0.03 eV.", "check_against_measurements": {"summary": "This method failed its comparison with measurements on such contacts. Against published hole barriers of 38 contacts on bare or terminated diamond, it was 0.62 eV off (root mean square), and 0.31 eV too high on average. The difference between two contacts or terminations was 0.66 eV off, which ties with the 0.67 eV of predicting none. Compounds and interface energies are unchecked. That comparison came before terminated faces were made to keep their order, and a rerun of most of those cases was no better. The calculated gap is 5.30 eV, against a measured 5.47 (as quoted by Baumann and Nemanich, Journal of Applied Physics 83, 2072, 1998). So these values are this method's, and aren't known to be a real contact's.", "properties": {}}, "notes": ["with one cell, the barrier is that of the arrangement found, and another search could give a different one", "every interface is clean and at 0 K; the search lets the outer 3 to 4 Å of each crystal mix, which for a reactive metal can take up most or all of the contact, as that may be only 11 Å thick", "the search is short and can miss the lowest arrangement, and the barriers have no image lowering or band bending", "the k-mesh is shifted to leave out the zone's centre, so states at a band's very edge aren't sampled; a negative barrier means that the Fermi level lies in the band, and its size is rough", "VASP supplied the band edges' small steps from the k-mesh to the true extrema, and the spin–orbit shift"], "electron_barrier_eV": 4.48, "hole_barrier_eV": 0.81, "hse06_band_gap_eV": 5.3, "interface_energy_J_per_m2": 3.47, "interface_energy_with_no_reservoir_J_per_m2": 3.83, "values_are": "means over the cells", "cells_without_a_result": 0, "barrier_standard_error_eV": 0.14, "barrier_standard_error_is": "from the 0.14 eV by which such a contact's cells usually scatter", "chemical_potentials_against_the_elements_eV": {"C": 0.0, "Pt": -0.36, "Si": -1.07}, "cells": [{"contact_face": "(010)", "contact_strains_percent": [1.6, -0.5], "area_angstrom2": 31.7, "formula": "C110Pt20Si8", "electron_barrier_eV": 4.48, "hole_barrier_eV": 0.81, "interface_energy_J_per_m2": 3.47, "k_mesh": [6, 6, 1], "largest_force_eV_per_angstrom": 0.242, "relaxation_settled": true, "thickest_mixed_layer_angstrom": 0.0, "contact_atoms": 28, "contact_atoms_over_3.6_angstrom_from_the_semiconductors": 18, "structure_from_the_learned_potential": {"lattice_angstrom": [[2.518, 5.035, 0.0], [-5.035, 2.518, 0.0], [-1.172, -0.082, 33.397]], "species": ["Pt", "Pt", "Pt", "Pt", "Si", "Si", "Pt", "Pt", "C", "C", "C", "C", "C", "C", "C", "C", "C", "C", "C", "C", "C", "C", "C", "C", "C", "C", "C", "C", "C", "C", "C", "C", "C", "C", "C", "C", "C", "C", "C", "C", "C", "C", "C", "C", "C", "C", "C", "C", "C", "C", "C", "C", "C", "C", "C", "C", "C", "C", "C", "C", "C", "C", "C", "C", "C", "C", "C", "C", "C", "C", "C", "C", "C", "C", "C", "C", "C", "C", "C", "C", "C", "C", "C", "C", "C", "C", "C", "C", "C", "C", "C", "C", "C", "C", "C", "C", "C", "C", "C", "C", "C", "C", "C", "C", "C", "C", "C", "C", "C", "C", "C", "C", "C", "C", "C", "C", "C", "C", "Pt", "Pt", "Si", "Si", "Pt", "Pt", "Pt", "Pt", "Si", "Pt", "Si", "Pt", "Pt", "Pt", "Pt", "Pt", "Si", "Pt", "Pt", "Si"], "cartesian_positions_angstrom": [[-0.958, 2.612, -12.858], [-3.664, 3.5, -12.856], [-2.689, 6.208, -12.118], [-0.011, 5.227, -12.073], [0.524, 3.427, -10.673], [-3.454, 1.75, -10.653], [-2.208, 3.786, -10.463], [-0.224, 1.163, -10.459], [-3.751, 3.776, -8.97], [-0.753, 6.324, -8.848], [0.754, 3.752, -8.853], [-1.58, 1.259, -8.802], [-0.924, 3.767, -8.785], [1.197, 2.502, -8.072], [-3.696, 2.54, -8.052], [1.166, 5.019, -8.026], [-1.161, 5.053, -8.021], [-1.246, 2.511, -7.969], [-2.506, 5.073, -7.195], [-2.521, 7.523, -7.189], [-0.003, 2.451, -7.088], [-2.494, 2.575, -7.088], [0.005, 5.036, -7.032], [-2.519, 6.295, -6.272], [0.007, 1.228, -6.236], [-2.512, 3.808, -6.245], [-0.002, 3.756, -6.203], [-2.513, 1.277, -6.2], [1.264, 3.771, -5.342], [-3.766, 3.78, -5.345], [-1.263, 6.3, -5.344], [-1.252, 1.251, -5.331], [-1.262, 3.785, -5.331], [-3.776, 2.521, -4.455], [1.256, 2.516, -4.451], [1.26, 5.032, -4.447], [-1.258, 2.518, -4.448], [-1.259, 5.04, -4.446], [0.0, 5.036, -3.561], [-2.518, 2.518, -3.561], [-2.518, 5.036, -3.561], [0.0, 0.0, -3.561], [0.0, 2.518, -3.561], [0.0, 6.294, -2.67], [-2.518, 3.777, -2.67], [-2.518, 6.294, -2.67], [0.0, 1.259, -2.67], [0.0, 3.777, -2.67], [1.259, 3.777, -1.78], [-1.259, 1.259, -1.78], [-1.259, 3.777, -1.78], [-1.259, 6.294, -1.78], [-3.777, 3.777, -1.78], [1.259, 5.036, -0.89], [-1.259, 2.518, -0.89], [-1.259, 5.036, -0.89], [-3.777, 2.518, -0.89], [1.259, 2.518, -0.89], [-2.518, 5.036, 0.0], [0.0, 0.0, 0.0], [0.0, 2.518, 0.0], [0.0, 5.036, 0.0], [-2.518, 2.518, 0.0], [-2.518, 6.294, 0.89], [0.0, 1.259, 0.89], [0.0, 3.777, 0.89], [-2.518, 1.259, 0.89], [-2.518, 3.777, 0.89], [-1.259, 3.777, 1.78], [-1.259, 6.294, 1.78], [-3.777, 3.777, 1.78], [1.259, 3.777, 1.78], [-1.259, 1.259, 1.78], [-1.259, 5.036, 2.67], [-3.777, 2.518, 2.67], [1.259, 2.518, 2.67], [1.259, 5.036, 2.67], [-1.259, 2.518, 2.67], [0.0, 2.518, 3.561], [0.0, 5.036, 3.561], [-2.518, 2.518, 3.561], [-2.518, 5.036, 3.561], [0.0, 0.0, 3.561], [-2.517, 3.778, 4.448], [-0.007, 3.772, 4.449], [-2.516, 6.297, 4.449], [0.0, 1.26, 4.453], [0.001, 6.296, 4.45], [-3.772, 3.761, 5.336], [1.255, 3.783, 5.327], [-1.261, 1.263, 5.342], [-1.261, 3.781, 5.343], [-1.258, 6.287, 5.343], [-3.776, 5.028, 6.204], [1.252, 5.042, 6.219], [-3.778, 2.504, 6.236], [-1.261, 2.528, 6.233], [-1.259, 5.034, 6.243], [-2.53, 7.529, 7.089], [0.007, 2.536, 7.089], [0.003, 5.063, 7.129], [-2.528, 4.998, 7.122], [-2.517, 2.518, 7.154], [-0.002, 1.255, 7.918], [-2.534, 6.228, 7.971], [0.002, 3.84, 7.979], [-2.521, 1.293, 8.078], [-2.515, 3.741, 8.083], [1.254, 3.778, 8.846], [-3.866, 3.756, 8.902], [-1.17, 1.272, 8.909], [-1.34, 6.279, 8.947], [-1.193, 3.781, 8.972], [0.938, 2.525, 9.665], [1.583, 5.025, 9.682], [-4.278, 2.497, 9.738], [-0.747, 2.527, 9.744], [-1.28, 5.036, 9.859], [0.234, 5.123, 11.346], [-2.822, 5.026, 11.353], [-1.574, 7.054, 11.536], [-0.509, 2.859, 11.561], [0.012, 1.049, 12.961], [-2.338, 2.584, 13.004], [-1.366, 5.293, 13.741], [0.964, 3.658, 13.749], [-2.265, 7.03, 15.236], [-3.329, 3.865, 15.281], [-0.972, 3.34, 15.246], [-1.568, 1.035, 15.29], [0.867, 3.586, 16.742], [-1.366, 5.415, 16.72], [0.203, 0.776, 17.564], [-2.031, 2.602, 17.543], [-0.194, 2.851, 19.038], [-2.87, 4.842, 19.002], [0.403, 5.153, 18.998], [-1.418, 6.714, 19.05]]}, "structure_relaxed_in_r2scan": {"lattice_angstrom": [[2.518, 5.035, 0.0], [-5.035, 2.518, 0.0], [-1.081, -0.047, 33.437]], "species": ["Pt", "Pt", "Pt", "Pt", "Si", "Si", "Pt", "Pt", "C", "C", "C", "C", "C", "C", "C", "C", "C", "C", "C", "C", "C", "C", "C", "C", "C", "C", "C", "C", "C", "C", "C", "C", "C", "C", "C", "C", "C", "C", "C", "C", "C", "C", "C", "C", "C", "C", "C", "C", "C", "C", "C", "C", "C", "C", "C", "C", "C", "C", "C", "C", "C", "C", "C", "C", "C", "C", "C", "C", "C", "C", "C", "C", "C", "C", "C", "C", "C", "C", "C", "C", "C", "C", "C", "C", "C", "C", "C", "C", "C", "C", "C", "C", "C", "C", "C", "C", "C", "C", "C", "C", "C", "C", "C", "C", "C", "C", "C", "C", "C", "C", "C", "C", "C", "C", "C", "C", "C", "C", "Pt", "Pt", "Si", "Si", "Pt", "Pt", "Pt", "Pt", "Si", "Pt", "Si", "Pt", "Pt", "Pt", "Pt", "Pt", "Si", "Pt", "Pt", "Si"], "cartesian_positions_angstrom": [[-1.097, 2.569, -12.85], [-3.736, 3.592, -12.856], [-2.649, 6.264, -12.194], [-0.057, 5.129, -12.121], [0.621, 3.426, -10.673], [-3.437, 1.7, -10.67], [-2.245, 3.785, -10.484], [-0.224, 1.195, -10.472], [-3.763, 3.771, -8.954], [-0.775, 6.314, -8.858], [0.777, 3.762, -8.857], [-1.562, 1.266, -8.794], [-0.955, 3.768, -8.782], [1.201, 2.504, -8.074], [-3.707, 2.531, -8.06], [1.179, 5.02, -8.023], [-1.177, 5.055, -8.023], [-1.258, 2.517, -7.961], [-2.509, 5.067, -7.189], [-2.519, 7.521, -7.186], [-0.007, 2.46, -7.091], [-2.505, 2.573, -7.086], [0.001, 5.04, -7.046], [-2.519, 6.293, -6.267], [0.004, 1.228, -6.237], [-2.511, 3.807, -6.238], [-0.006, 3.765, -6.205], [-2.514, 1.275, -6.2], [1.26, 3.771, -5.348], [-3.77, 3.775, -5.347], [-1.263, 6.304, -5.345], [-1.253, 1.251, -5.332], [-1.262, 3.781, -5.329], [-3.778, 2.52, -4.449], [1.26, 2.518, -4.454], [1.26, 5.03, -4.448], [-1.259, 2.515, -4.444], [-1.26, 5.041, -4.45], [0.0, 5.036, -3.561], [-2.518, 2.518, -3.561], [-2.518, 5.036, -3.561], [0.0, 0.0, -3.561], [0.0, 2.518, -3.561], [0.0, 6.294, -2.67], [-2.518, 3.777, -2.67], [-2.518, 6.294, -2.67], [0.0, 1.259, -2.67], [0.0, 3.777, -2.67], [1.259, 3.777, -1.78], [-1.259, 1.259, -1.78], [-1.259, 3.777, -1.78], [-1.259, 6.294, -1.78], [-3.777, 3.777, -1.78], [1.259, 5.036, -0.89], [-1.259, 2.518, -0.89], [-1.259, 5.036, -0.89], [-3.777, 2.518, -0.89], [1.259, 2.518, -0.89], [-2.518, 5.036, 0.0], [0.0, 0.0, 0.0], [0.0, 2.518, 0.0], [0.0, 5.036, 0.0], [-2.518, 2.518, 0.0], [-2.518, 6.294, 0.89], [0.0, 1.259, 0.89], [0.0, 3.777, 0.89], [-2.518, 1.259, 0.89], [-2.518, 3.777, 0.89], [-1.259, 3.777, 1.78], [-1.259, 6.294, 1.78], [-3.777, 3.777, 1.78], [1.259, 3.777, 1.78], [-1.259, 1.259, 1.78], [-1.259, 5.036, 2.67], [-3.777, 2.518, 2.67], [1.259, 2.518, 2.67], [1.259, 5.036, 2.67], [-1.259, 2.518, 2.67], [0.0, 2.518, 3.561], [0.0, 5.036, 3.561], [-2.518, 2.518, 3.561], [-2.518, 5.036, 3.561], [0.0, 0.0, 3.561], [-2.517, 3.777, 4.453], [-0.0, 3.774, 4.454], [-2.521, 6.298, 4.452], [-0.003, 1.258, 4.451], [-0.003, 6.292, 4.45], [-3.777, 3.775, 5.337], [1.258, 3.774, 5.338], [-1.264, 1.263, 5.336], [-1.26, 3.776, 5.346], [-1.26, 6.294, 5.34], [-3.779, 5.029, 6.218], [1.25, 5.041, 6.218], [-3.774, 2.513, 6.23], [-1.264, 2.52, 6.233], [-1.264, 5.038, 6.233], [-2.522, 7.536, 7.091], [-0.0, 2.531, 7.092], [-0.006, 5.068, 7.129], [-2.526, 5.005, 7.123], [-2.518, 2.521, 7.159], [-0.004, 1.258, 7.931], [-2.535, 6.235, 7.976], [0.007, 3.833, 7.976], [-2.517, 1.292, 8.077], [-2.529, 3.748, 8.078], [1.253, 3.777, 8.849], [-3.862, 3.755, 8.908], [-1.179, 1.272, 8.909], [-1.33, 6.282, 8.946], [-1.201, 3.792, 8.955], [0.95, 2.524, 9.67], [1.558, 5.028, 9.684], [-4.263, 2.496, 9.746], [-0.78, 2.533, 9.742], [-1.274, 5.04, 9.839], [0.22, 5.094, 11.362], [-2.792, 5.021, 11.369], [-1.607, 7.105, 11.557], [-0.629, 2.863, 11.562], [0.041, 1.152, 13.007], [-2.398, 2.54, 13.081], [-1.312, 5.21, 13.744], [1.081, 3.71, 13.735], [-2.198, 6.989, 15.218], [-3.304, 3.884, 15.323], [-0.875, 3.355, 15.239], [-1.518, 1.038, 15.328], [0.916, 3.611, 16.797], [-1.328, 5.411, 16.758], [0.224, 0.817, 17.565], [-2.022, 2.617, 17.526], [-0.228, 2.877, 19.081], [-2.832, 4.866, 19.0], [0.417, 5.192, 18.996], [-1.42, 6.797, 19.109]]}}], "notes_on_the_results": {"notes": ["the search could add or remove atoms at the chemical potentials given, as if from a reservoir, and the interface energy includes what that gained; had the two crystals been their only source, with pure elements left over, the same cells would give 3.83 J/m², or less if those elements reacted in turn"]}, "run_times": ["structure search with the learned potential PET-MAD (138 atoms): 809 s on 16 vCPUs (AMD EPYC).", "r²SCAN relaxation in our DFT code (138 atoms): 240 s on 16 vCPUs (Intel Xeon).", "r²SCAN single point in our DFT code (138 atoms): 494 s on 16 vCPUs (Intel Xeon)."]}